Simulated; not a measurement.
{"formula": "MgSiO3", "space_group": "R-3", "property": "the elastic constants, and the bulk, shear and Young's moduli", "method": {"name": "small strains, starting from the crystal as relaxed in PBE", "program": "our DFT code", "run_in": "PBE", "as_run": ["Our DFT code strained the relaxed crystal, in PBE."], "in_general": "The cell is strained slightly along each independent direction, its atoms are relaxed, and the elastic constants are read from the stresses, in the ground state's own method and magnetic order. The moduli are Hill's means for a dense polycrystal at 0 K. They say how a perfect crystal gives at first, and nothing of when it yields or breaks. Our DFT code, VASP or ABINIT gives the forces and stresses, and our own scripts fit the constants to them. Outside our DFT code they also relax the atoms, and they correct VASP's stress for its cutoff."}, "notes": ["Our DFT code strained the relaxed crystal, in PBE."], "values": {"bulk_modulus_in_GPa": 188, "shear_modulus_in_GPa": 117, "Young's_modulus_in_GPa": 291}, "structure": {"cell": {"a": 4.783, "c": 13.723}, "sites": [["Mg", "6c", 0, 0, 0.1392], ["Si", "6c", 0, 0, 0.342], ["O", "18f", 0.0113, 0.3814, 0.9265]], "relaxed_in": "PBE", "starting_structure": "a calculated one from the Materials Project"}, "notes_on_the_results": {"notes": ["Elastic constants in GPa (atoms relaxed under strains of about 1%, x along a and y in the plane of a and b): C₁₁ = 416, C₁₂ = 139, C₁₃ = 68.7, C₃₃ = 334, C₄₄ = 91.5, C₁₄ = 17.1, C₁₅ = 23.7.", "A polycrystal, by Hill's mean: bulk modulus 188 GPa, shear modulus 117 GPa, Young's modulus 291 GPa, Poisson's ratio 0.24."]}, "run_times": {"this_calculation": ["Our DFT code, PBE relaxation in a fixed cell for the elastic constants, 4 runs (10 atoms, 6×6×6 k-mesh, 5 steps): 6 s each on 16 vCPUs (AMD EPYC), summing to 24 s."]}}